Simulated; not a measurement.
{"formula": "CoAl5", "space_group": "I4/mcm", "property": "optical response and colour of a metal", "method": {"name": "r²SCAN", "program": "dft", "known_error": "In our tests on 21 metals, its reflectance near 633 nm missed the measured one by 4 percentage points in the median, but by 19 to 28 in copper, TiN and AuAl₂, and in an earlier test by 38 in VN."}, "notes": ["The spectrum is that of independent particles, without local fields or spin–orbit coupling. The free electrons' damping isn't calculated, but taken as 0.1 eV. The transitions between bands are smeared by 0.1 eV, and their lifetimes, which would smooth peaks and dips, are left out.", "A reflectance is a flat surface's at normal incidence, and the colour is that of its mirror reflection in daylight. They and ε are means over polarisations. The film is free-standing and has that mean ε, and the sunlight is AM1.5G. The sphere is far smaller than the wavelength, and a value for a range is a mean over photon energy.", "The lowest plasmon is taken as the first energy at which ε₁ rises through zero with an ε₂ under 2, or under 5 if that zero is sharp. The strongest peak of energy loss can lie far higher. Over 8 eV ε₁ often grazes zero, so the plasmon can be many eV wide, and another zero could have counted. Its energy hasn't been tested against measurement.", "The remaining notes are on the crystal's structure and ground state.", "r²SCAN puts the magnetic metals Cr, Fe and Co too low in energy beside many of their compounds, so one that has been made can seem unstable, most of all where that element is among its competing phases."], "structure": {"cell": {"a": 6.228, "c": 9.465}, "sites": [["Co", "4a", 0, 0, 0.25], ["Al", "4c", 0, 0, 0], ["Al", "16l", 0.1566, 0.6566, 0.1458]], "relaxed_in": "r²SCAN", "starting_structure": "a calculated one, made by putting other elements into a structure from the Materials Project or the Crystallography Open Database and relaxing it with the learned potential PET-OMat"}, "values": {"unscreened_plasma_energy_of_free_electrons_eV": 2.68, "least_unscreened_plasma_energy_over_polarisations_eV": 2.34, "polarisation_of_plasmon_and_onset": "across c", "lowest_plasmon_eV": 17.08, "interband_onset_eV": null, "reflectance_percent": {"450 nm": 61, "550 nm": 56, "633 nm": 58, "650 nm": 59}, "permittivity_at_633_nm": {"ε1": 8.8, "ε2": 33}, "interband_ε2": {"0.5 eV": 19, "0.75 eV": 36, "1 eV": 37, "1.25 eV": 38, "1.5 eV": 31, "2 eV": 31, "3 eV": 34, "5 eV": 7.7}, "colour_CIELAB": {"L*": 80, "a*": 2, "b*": -4, "C*": 4}, "sunlight_absorbed_by_an_opaque_piece_percent": 41, "daylight_through_a_10_nm_film_percent": 13, "width_of_hyperbolic_range_eV": 0.0, "absorption_of_a_small_sphere_in_water_um2_per_um3": {"400 to 700 nm": 7.0, "700 to 1350 nm": 2.9}, "mean_interband_ε2_from_800_to_2500_nm": 34}, "ground_state": {"method": "r²SCAN", "program": "dft", "energy_above_hull_meV_per_atom": 30, "magnetic_order": "none"}, "notes_on_the_results": {"notes": ["The free electrons' plasma energy is 2.68 eV (2.8 across c and 2.3 along c). The plasmon is given for light polarised across c, where the crystal conducts best. That polarisation's ε₁ first rises through zero at 0.37 eV, but with an ε₂ of 29 that is too damped to count as a plasmon. The lowest zero that is sharp, or has little loss, is the plasmon at 17.08 eV.", "Up to 8 eV, the mean ε₂ of the transitions between bands has local peaks of 41 at 1.2 eV and 36 at 2.8 eV. For light polarised across c, the ε₂ of the transitions between bands is already over 1 at 0.3 eV, the lowest energy that is looked at, so no onset is given. A clear window, in which it stays under 1 just above the plasmon, is looked for only where the plasmon lies under 5 eV.", "At 633 nm, by axis, ε is 14 + 29i across c and −1.3 + 41i along c. Depending on the polarisation, it reflects 55% across c and 65% along c, a contrast of 10 points.", "The absorption of a small sphere of it in water has no strong, clear peak between 0.5 and 5 eV, but rises to 44 μm² per μm³ by 5 eV. The sphere's plasmon needs ε₁ near −3.5 and a small ε₂.", "From 1.93 eV to 2.14 eV, ε₁ is negative for one polarisation and positive for another, and that is the widest of several such stretches. But to count as hyperbolic it has to be larger in size than ε₂ in both, and no such range is 0.05 eV wide. Within that stretch it comes nearest at 2.04 eV, where ε is 14 + 28i across c and −2.3 + 36i along c."]}, "run_times": {"this_property": ["r²SCAN single point with independent-particle optics (12 atoms, 7×7×7 k-mesh, 66 empty bands): 8.8 min on 4 vCPUs (Intel Xeon)."]}}